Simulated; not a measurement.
{"step": "BHCl2* → BCl2* + H*", "face": "Co(0001)", "about": "Part of a network of reactions for the thermal atomic layer deposition of Co on itself. The slab was cut from the crystal at rev-vdW-DF2's lattice (a = 2.478, c = 4.003 Å), and is 6.0 Å thick, with its lowest 50% of atoms held. It's a magnet in rev-vdW-DF2, with up to 1.7 μB on an atom, and the learned potentials that proposed its structures take no spin. In rev-vdW-DF2's tests of this slab with Cl, CO and an adatom, a finer k-mesh than the energies' moved an energy of adsorption by up to 0.02 eV (1.2%), a wider cell (where the site was the same) by 0.01 eV (0.7%), and more held layers by 0.02 eV (0.9%), where the percentages are of those energies' mean size. r²SCAN+rVV10 makes the clean slab a stronger magnet than rev-vdW-DF2 does (1.80 μB an atom against 1.67), and can stand apart on it: counted from CH₄ and H₂, it puts a C atom 0.67 eV higher, against at most 0.13 on the pure metals without spin.", "method": "Plane-wave PAW DFT in our DFT code. rev-vdW-DF2 made the structures and vibrations, from starts that learned potentials proposed, and r²SCAN+rVV10, optB88-vdW and RPBE are single points on those structures. optB88-vdW is close kin to rev-vdW-DF2, so their agreement shows little, and RPBE has no dispersion, so it binds large fragments too weakly. A star marks what is adsorbed. Each fragment is alone in its cell on a clean face, where a film that grows is crowded and rough. Energies are electronic, with no zero-point energy unless they say so. The slab is Co64, with its lowest 32 atoms held, in a cell of 0.85 nm² by 22.5 Å, with a dipole correction. Its k-mesh is 2×2 shifted for structures and 3×3 shifted for energies, which are extrapolated from a Gaussian smearing of 0.2 eV. Each energy had a search for lower electronic states. rev-vdW-DF2's also tested for a magnet, and the other methods have spin only where it found one. Wavenumbers are with the slab held still, so by the reduced mass the stretch of a bond to one of its atoms is too low, by up to about half where that atom is much the lighter. Reactants and products are each at their lowest found, and apart, from runs that aren't among those timed here. Free molecules and solids were relaxed in rev-vdW-DF2 too, in cells and meshes of their own, and each method has one cutoff for them and the slab. Atoms count as bonded within 1.22 times the sum of their covalent radii plus 0.1 Å, and hollows of different stacking aren't told apart.", "search": "The learned potential PET-MAD began 18 scans and 40 guesses with the bonds half made, and refined the lowest, which it also tried at 24 other places. Another learned potential climbed from 32 copies of the lowest tops. DFT tried 4 of the lowest paths, and a lower one may exist. Moves between sites and conformers are taken to be faster than the step. One calculator jumped between all these structures, which is the likely cause of any warning on its trajectory's energy.", "known_errors": ["Against 15 barriers of small molecules on Ru, Rh, Ir and NiAl, derived from measurements (three are those of functionals that match molecular beams, one of them RPBE), the mean absolute error was 0.41 eV (46% of the mean size) in rev-vdW-DF2, 0.50 (55%) in r²SCAN+rVV10, 0.35 (39%) in optB88-vdW and 0.16 (18%) in RPBE. On average rev-vdW-DF2 put the 7 from the gas 0.56 eV (77%) too low, the 5 splittings on the surface 0.29 eV (31%) too low and the 3 recombinations 0.28 eV (22%) too high. In rev-vdW-DF2, 29 differences between them of over 0.2 eV (0.87 on average) were 58% off, and 86% had the right sign. So rev-vdW-DF2 missed our pass mark (0.2 eV and 25%, with differences under 50% off and 85% right in sign). RPBE met it. Trends between faces are barely tested. No measured case had a halogen, a precursor or a large ligand, or was on Mo or a silicide.", "A random 162 steps were searched again on PET-MAD alone, about three times as hard and from another seed. In rev-vdW-DF2 its top was over 0.1 eV lower (about 14% of a typical barrier) in 24, and that much higher in 11. Only 10 of the lower ones were converged saddles that lead to the products, and those were at most 0.5 eV lower.", "As a test of the program alone, VASP made r²SCAN+rVV10 single points on the same structures for 1099 steps of smaller fragments without spin. Its barriers differed from our DFT code's by a mean 0.004 eV (0.6% of their mean size), and by at most 0.03."], "outcome": "The top is a saddle that was converged on DFT's forces, with a negative curvature along its mode. DFT relaxations from its two sides gave the structures before and after it. Those could stop at 0.05 eV/Å, so either may be a shelf and no true minimum.", "top_above_the_reactants_eV": {"rev-vdW-DF2": 0.27, "r²SCAN+rVV10": 0.33, "optB88-vdW": 0.29, "RPBE": 0.27, "range": "0.06 eV, 21% of their mean size (0.06 eV without RPBE)"}, "top_above_the_free_molecule_eV": {"rev-vdW-DF2": -1.39, "r²SCAN+rVV10": -1.56, "optB88-vdW": -1.26, "RPBE": -0.28, "range": "1.28 eV, 114% of their mean size (0.30 eV without RPBE)", "signs": "agree"}, "reaction_energy_eV": {"rev-vdW-DF2": 0.15, "r²SCAN+rVV10": 0.24, "optB88-vdW": 0.16, "RPBE": 0.15, "range": "0.09 eV, 51% of their mean size (0.09 eV without RPBE)", "signs": "agree"}, "rates": {"about": "By transition-state theory, at kT/h over the highest in free energy of the top and the two sides, with no tunnelling, diffusion or count of equivalent paths. Where two fragments meet, a constant is per site, and is to be multiplied by both coverages. The adsorbate's atoms vibrate harmonically on a rigid slab, with imaginary modes and those under 50 cm⁻¹ raised to that, which understates the entropy of what is loosely bound.", "°C": [200, 300, 400], "forward": {"rev-vdW-DF2_zero_point_change_to_the_top_eV": -0.11, "rev-vdW-DF2_prefactor_over_the_top_at_300_°C_per_s": "2.7e+13", "log10_rate_constant_per_s": {"rev-vdW-DF2": [11.5, 12.0, 12.3], "r²SCAN+rVV10": [11.0, 11.5, 11.8], "optB88-vdW": [11.3, 11.8, 12.1], "RPBE": [11.6, 12.0, 12.3], "range": [0.6, 0.5, 0.5], "range_without_RPBE": [0.5, 0.5, 0.5]}}, "backward": {"rev-vdW-DF2_zero_point_change_to_the_top_eV": -0.04, "rev-vdW-DF2_prefactor_over_the_top_at_300_°C_per_s": "1.1e+13", "log10_rate_constant_per_s": {"rev-vdW-DF2": [12.1, 12.3, 12.5], "r²SCAN+rVV10": [12.5, 12.7, 12.8], "optB88-vdW": [12.0, 12.3, 12.4], "RPBE": [12.1, 12.4, 12.5], "range": [0.5, 0.4, 0.4], "range_without_RPBE": [0.5, 0.4, 0.4]}}, "from_the_gas": {"about": "Of an ideal gas that is trapped at every collision, and then either leaves or takes this step, on 15 sites a nm².", "collisions_per_site_and_s_at_10_Pa": [8900.0, 8100.0, 7400.0], "log10_chance_per_collision": {"rev-vdW-DF2": [0.0, 0.0, 0.0], "r²SCAN+rVV10": [0.0, 0.0, 0.0], "optB88-vdW": [0.0, 0.0, 0.0], "RPBE": [-0.2, -0.5, -0.8], "range": [0.2, 0.5, 0.8], "range_without_RPBE": [0.0, 0.0, 0.0]}}}, "in_rev-vdW-DF2": {"apart": {"BHCl2*": "Cl to 1 Co (×2); B to 3 Co; H to 1 Co", "BCl2*": "Cl to 1 Co (×2); B to 3 Co", "H*": "H to 3 Co"}, "along_the_path": {"before": {"eV_against_the_top_on_the_structures_mesh": -0.26, "parting_B2–H3_Å": 1.3, "bonded": "Cl to 1 Co (×2); B to 3 Co; H to 1 Co"}, "top": {"eV_against_the_top_on_the_structures_mesh": 0.0, "parting_B2–H3_Å": 1.9, "bonded": "Cl to 1 Co (×2); B to 3 Co; H to 1 Co"}, "after": {"eV_against_the_top_on_the_structures_mesh": -0.14, "parting_B2–H3_Å": 2.63, "bonded": "Cl to 1 Co (×2); B to 3 Co; H to 3 Co"}}, "at_the_top": {"bonds_to_the_slab_Å": {"Cl1–Co(s)": [2.5], "B2–Co(s)": [1.92, 2.19, 2.21], "H3–Co(s)": [1.53], "Cl4–Co(s)": [2.52]}, "own_bonds_Å": {"Cl1–B2": 1.85, "B2–Cl4": 1.85}, "bader_charge_e": -0.49, "bader_charges_e": {"Cl1": -0.62, "B2": 0.91, "H3": -0.17, "Cl4": -0.62}, "work_function_eV": {"clean": 5.21, "with_it": 5.01}, "d_band_centre_of_the_bonded_atoms_when_clean_eV": -1.39, "moment_of_the_cell_μB": {"clean": 106.89, "with_it": 105.68}, "largest_move_of_a_slab_atom_Å": 0.07, "wavenumbers_cm-1": "609i 38 73 77 137 160 286 287 362 625 662 1762", "structure_Å": "Cl1 0.00 0.00 2.50; B2 1.52 -0.48 1.56; H3 1.46 -2.37 1.37; Cl4 3.05 -0.04 2.50; Co(s) 0.26 0.54 0.07; Co(s) 2.76 0.54 0.07; Co(s) 1.51 -1.64 0.02"}}, "notes": ["No barrier was sought between the gas and its adsorbed state."], "run_times": ["a search for a fragment's poses with the learned potential PET-MAD (68 atoms): 434 s on 16 vCPUs (AMD EPYC).", "a search for a step's saddles with the learned potential PET-MAD (68 atoms): 376 s on 16 vCPUs (AMD EPYC).", "rev-vdW-DF2 search for a saddle and its ends in our DFT code, with the learned potential PET-MAD choosing the steps, 2 runs (68 atoms): 828 to 1,165 s each on 16 vCPUs (AMD EPYC).", "rev-vdW-DF2 relaxation of a slab in our DFT code (64 atoms): 82 s on 16 vCPUs (Intel Xeon).", "rev-vdW-DF2 single point on a slab in our DFT code, with a search for lower electronic states, 3 runs (64 to 68 atoms): 138 to 294 s each on 16 vCPUs (Intel Xeon).", "r²SCAN+rVV10 single point on a slab in our DFT code, with a search for lower electronic states, 2 runs (64 to 68 atoms): 241 to 629 s each on 16 vCPUs (AMD EPYC, Intel Xeon).", "optB88-vdW single point on a slab in our DFT code, with a search for lower electronic states, 2 runs (64 to 68 atoms): 176 to 277 s each on 16 vCPUs (AMD EPYC, Intel Xeon).", "RPBE single point on a slab in our DFT code, with a search for lower electronic states, 2 runs (64 to 68 atoms): 124 to 128 s each on 16 vCPUs (AMD EPYC).", "searches for saddles and their ends with a learned potential, and not DFT (68 atoms): 8 s on one shared H100.", "rev-vdW-DF2 force constants of an adsorbate by finite differences in our DFT code (68 atoms): 507 s on 16 vCPUs (AMD EPYC)."]}